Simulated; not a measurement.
{"formula": "Cs2Cu2PuO6", "space_group": "R-3m", "property": "band gap", "method": {"name": "HSE06, without phonons or spin–orbit coupling", "program": "dft", "known_error": "We have no test on such magnets, and in our tests on four magnetic dioxides of actinides HSE06 missed the measured gap by 0.3 eV on average."}, "notes": ["HSE06 can hold up moments and open a false gap in a compound of more than divalent copper that is really a metal.", "HSE06 with spin–orbit coupling isn't set up here for magnets.", "Spin–orbit coupling, which is left out, splits a partly filled f shell, and may change this gap markedly.", "Coordinates of k are in the reciprocal axes of the conventional cell.", "The remaining notes are on the crystal's structure and ground state.", "A partly filled 5f shell has several states in r²SCAN, and a calculation can end in one that is up to 0.1 eV per atom above the lowest, with another gap and another ranking of the magnetic orders.", "r²SCAN puts the filled 5f levels of plutonium too high and the empty ones too low, which can close a gap, and then makes its magnetic order unreliable.", "Without a U, r²SCAN can turn an insulating oxide or halide with moments into a metal.", "r²SCAN can give a metal moments that are too large, or that the real one lacks, and can choose the wrong order."], "caution": "Some of these results are doubtful; see the notes after them.", "structure": {"cell": {"a": 6.024, "c": 18.737}, "sites": [["Cs", "6c", 0, 0, 0.2138], ["Cu", "6c", 0, 0, 0.3971], ["Pu", "3a", 0, 0, 0], ["O", "18h", 0.157, 0.843, 0.0652]], "relaxed_in": "r²SCAN", "starting_structure": "a calculated one from the Alexandria database"}, "values": {"band_gap_eV": 1.58, "gap_type": "direct", "valence_top_at": "zone-boundary point k = (0, 0, 1.5)", "conduction_bottom_at": "zone-boundary point k = (0, 0, 1.5)", "least_direct_gap_eV": 1.58, "band_gap_with_spin_orbit_eV": null}, "ground_state": {"method": "r²SCAN", "program": "dft", "energy_above_hull_meV_per_atom": 117, "band_gap_eV": 0.0, "band_gap_with_spin_orbit_eV": 0.0, "magnetic_order": "ferrimagnetic", "kind_of_order_is_decided_in_this_method": false}, "notes_on_the_results": {"notes": ["Both edges belong to the spin of the positive moments.", "HSE06's state is the lower of two that were found with the d or f orbitals filled differently, by 72 meV per atom.", "The structure was relaxed as a metal's, since r²SCAN leaves it no gap.", "The remaining notes are on the crystal's structure and ground state.", "The ground state's moments on plutonium are the spins alone, without the orbital moments that spin–orbit coupling brings. The real moments on plutonium, and their order, may be quite different, or they may vanish."]}, "run_times": {"this_property": ["HSE06 single point with band energies, 4 runs (11 atoms, 108 k-points, bands at 8 k-points, spin-polarised): 4.8 to 33 min each on 16 vCPUs, summing to 67 min.", "PBEsol+U single point, 6 runs (11 atoms, 16 k-points, spin-polarised): 13 to 62 s each on 4 vCPUs (Intel Xeon), summing to 3.4 min.", "PBEsol+U search for the lowest filling of the orbitals (11 atoms, 16 k-points, spin-polarised, light settings): 83 s on 4 vCPUs (Intel Xeon).", "Together these used 18 vCPU-hours."]}}